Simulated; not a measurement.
{"formula": "Bi2WO6", "space_group": "Pca2_1", "property": "the gap and the moments in a hybrid functional", "method": {"name": "a hybrid functional, starting from the crystal as relaxed in r²SCAN", "program": "dft", "settings": {"hybrid": "r2SCAN0"}, "run_in": "r²SCAN0", "as_run": ["The DFT code calculated the crystal as relaxed in r²SCAN, with no atom moved, in r²SCAN0, which has 25% exact exchange at every range, with the rest of exchange and correlation from r²SCAN."], "in_general": "Bands and any moments are made self-consistent in the hybrid from the ground state's magnetic order, with atoms held and without spin–orbit coupling. The less a crystal screens, the more exact exchange it needs. In our tests against 125 nonmagnetic solids' measured gaps, HSE06 was mostly nearer where PBE0 gave under 5 eV, which averaged 0.5 too wide. PBE0 was nearer above. Beyond 6.5 eV both fell short. The DFT code gives the levels and the moments, and our own scripts find the band edges among them.", "caveats": ["Spin–orbit coupling, which is left out, may narrow this gap. In our tests on 266 insulators with bismuth, pooled over methods from PBE and r²SCAN to hybrids and G₀W₀, it took 0.45 eV off the gap in the median, and up to 1.7."]}, "notes": ["The DFT code calculated the crystal as relaxed in r²SCAN, with no atom moved, in r²SCAN0, which has 25% exact exchange at every range, with the rest of exchange and correlation from r²SCAN."], "values": {"band_gap_by_r²SCAN0_in_eV": 4.33}, "structure": {"cell": {"a": 5.48, "b": 16.569, "c": 5.5}, "sites": [["Bi", "4a", 0.0228, 0.0768, 0], ["Bi", "4a", 0.0242, 0.5768, 0.4917], ["W", "4a", -0.0042, 0.7503, 0.0297], ["O", "4a", 0.0701, 0.1422, 0.6092], ["O", "4a", 0.0755, 0.643, 0.0977], ["O", "4a", 0.2149, 0.7694, 0.7952], ["O", "4a", 0.2283, 0.2688, 0.8498], ["O", "4a", 0.2356, 1.0003, 0.2863], ["O", "4a", 0.2352, 0.5005, 0.7766]], "relaxed_in": "r²SCAN", "starting_structure": "a measured one from the Crystallography Open Database"}, "notes_on_the_results": {"notes": ["Band gap (r²SCAN0): 4.33 eV, direct, at a point near k = (0.06, 0, 0). Spin–orbit coupling, which is left out, may narrow this gap. In our tests on 266 insulators with bismuth, pooled over methods from PBE and r²SCAN to hybrids and G₀W₀, it took 0.45 eV off the gap in the median, and up to 1.7. r²SCAN's own gap is 2.57 eV, and direct. Here k is in the reciprocal axes of the conventional cell."]}, "run_times": {"this_calculation": ["r²SCAN0 single point with band energies (36 atoms, 18 k-points, bands at 7 k-points): 2.6 min on 16 vCPUs (AMD EPYC)."]}}